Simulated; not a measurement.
{"film": "amorphous In–Ga–Zn oxide (In:Ga:Zn = 5:1:6)", "defect": "one added F", "series": "Added F atoms in amorphous In–Ga–Zn oxide (In:Ga:Zn = 5:1:6), from site to site", "method": "Plane-wave PAW DFT in our DFT code, at the one k-point (¼, ¼, ¼) and at the film's own fixed lattice. r²SCAN found the structures, with the middle of a smooth cutoff at 330 eV in the searches and then at 540 eV. HSE06, DD-PBE0 and HISS are single points at those structures, at 510 eV. DD-PBE0 has 1/ε∞ = 0.256 of exact exchange, by the film's calculated ε∞, and HISS is a double range-separated hybrid. An even number of electrons was relaxed without spin, and then tested for a lower magnetic state in r²SCAN, but not in the hybrids. \"HSE06, relaxed\" is no single point, but has each structure converged again in HSE06. At each charge DFT relaxed starting structures about the site. Where a first round of those gave a form of the wanted sort, with an even number of electrons, a learned potential proposed more. The lowest form of that sort was taken, which needn't be the lowest in the cell. Where hops were searched, it then settled, step by step, into any lower minimum that it reaches with its charge kept, either over less than 0.2 eV or, if that minimum is no hop away, by a way no higher than its lowest hop. The film wasn't annealed about it. Only the ion F⁻ was searched, between the film's atoms or in the place of an O that it pushes out. The first starts lay within about 3.5 Å of the chosen O, and were followed wherever they relaxed to. A formation energy has the Fermi level at the same method's conduction edge, counts F from ½F₂ at rest, and has Kumagai and Oba's correction for a charge's images. The edges are from a 2×2×2 mesh through Γ. Electrons that spread over more than a quarter of the atoms are the band's, and give no value. Atoms' charges and spins, lengths and harmonic wavenumbers are r²SCAN's, the last with all but the defect's own atoms held. A free energy adds the ideal gases, those atoms' modes and an O₂'s spin states, less the chosen O's three modes for each O of the film that those atoms include or replace, and no other change in the film's vibrations or edges. To see whether the glass itself had relaxed, each of r²SCAN's forms was undone and relaxed, which can miss a gain. A form one hop away wasn't, and may include one. It's the end of a hop that was recorded, and others may end lower. In, Ga and Zn count as bonded to O, F or N within 2.65, 2.35 and 2.5 Å, and to Cl within 0.35 more. Two anions are bonded within 2.1 Å, or 2.3 with Cl. A metal's count of O leaves out an added O₂. Its bond to O is broken or made if it passes that length by 0.15 Å on both sides. Coordinates are in Å from the middle of the defect's anions, or from the O that has most of a lone hole, as are a form's distances to the chosen site and to other forms. The film's change leaves out any atom that is added or taken out, with its bonds.", "film's_making": "The film is modelled by 7 cubic, periodic and stoichiometric cells of 162 atoms, with no surface and no hydrogen of their own. A learned potential cooled each from a melt, at 10 K/ps from 1,900 to 700 K, at no pressure. 1 more of this film's cells was dropped for beginning to crystallise. r²SCAN relaxed the cells to zero pressure, though a cube keeps a shear stress of about 1 GPa, and aged them: it put a vacancy (neutral, and +2) or a proton at each O, or a hydride beside each metal atom, relaxed, undid that and relaxed again, and kept any form that was over 0.04 eV lower with no O–O or metal–metal bond. A wider search can still find lower ones. A sputtered or ALD film isn't made so, and its structure may differ.", "known_errors": "At 30 sites of ten such defects in three compositions, r²SCAN's search was repeated with up to twice the starts and other random shakes. Of their 55 forms, 51 kept their energy within 0.05 eV. The other four differed by 0.3 to 0.5 eV (20 to 35% of r²SCAN's mean gap), two each way, so a search can miss a lower form. In cells four times as large, relaxed again in r²SCAN at the lower cutoff and with no new search, 55 formation energies moved by 0.13 eV, and 39 levels by 0.12 (root mean squares; both about 9% of that gap). Those of charged added O, of two holes and of two trapped electrons moved by up to 0.5. At the same structures, 16 r²SCAN levels differed in VASP by 0.04 eV, and 47 formation energies by 0.08 (root mean squares; 3 and 6% of that gap).", "lab_check": "No energy or level of this defect in an amorphous film was compared with a measurement, so those and their trends with composition are unchecked. In crystals, the enthalpies of making ZnF₂ and GaF₃ from their metals' oxides and F₂, with O₂ given off, were compared with measured ones, at 298 K and with r²SCAN's harmonic modes. HSE06's were 2.5% off (0.05 eV for each F; a root mean square), within our bar of 0.2 eV, r²SCAN's and DD-PBE0's 3%, and HISS's 6%. HSE06's gap of amorphous InGaZnO₄ is 21% under measured ones, and DD-PBE0's and HISS's are 8 to 9% over.", "cell": {"atoms": "In30 Ga6 Zn36 O90", "side_Å": 12.78, "film's_density_g/cm³": 6.14}, "site": "cell 5, site 148, an O that was chosen at random, apart from its cell's others", "cell's_gap_eV": {"r²SCAN": 1.11, "HSE06": 2.16, "DD-PBE0": 2.91, "HISS": 3.03, "HSE06, relaxed": 2.22}, "calculated_static_permittivity_in_the_correction": 13.6, "charges": [{"charge": "−1", "starting_structures": "45", "it_is": "a fluoride ion", "its_anions": [{"atom": "F", "its_metals_(and_how_many_O_each_has)": "Zn at 2.02 Å (4 O), In at 2.05 Å (5 O)", "Bader_charge_e": -0.78}], "from_the_chosen_site_Å": 4.35, "film's_change": {"furthest_move": "O by 0.66 Å", "move_over_0.5_Å": "1 O", "bonds_broken": "1 In–O and 1 Zn–O", "bonds_made": "1 In–O, 1 Ga–O and 1 Zn–O"}, "atoms_within_3.5_Å_xyz": "F 0.00 0.00 0.00; Zn 0.16 1.44 1.41; In 1.42 -0.06 -1.49; O 1.04 -0.93 2.08; O -0.87 0.33 -2.34; O -1.30 0.45 2.40; Zn -1.91 1.70 -1.13; O -0.70 2.72 -0.05; Ga -2.09 -0.92 -1.66; Zn 1.57 -2.36 0.81; O -2.93 0.11 -0.33; O 1.41 -2.27 -1.33; O -1.53 -2.56 -1.00; O 2.22 1.72 1.79; O 1.79 2.02 -2.02; O 3.32 0.22 -0.72; Zn -2.94 -0.20 1.73; Ga -0.24 -0.95 3.36", "its_own_atoms'_wavenumbers_cm⁻¹": [459, 268, 223], "formation_energy_eV": {"r²SCAN": -2.96, "HSE06": -2.94, "DD-PBE0": -3.29, "HISS": -3.62, "HSE06, relaxed": -2.97}, "of_which_the_images'_correction_in_r²SCAN_eV": 0.1, "to_add_for_a_free_energy_eV": {"against": "1 bar of F₂", "100 °C": 0.34, "250 °C": 0.46}}], "notes": ["At charge −1, this is the form into which it settled while its hops were searched, 0.06 eV under the first search's lowest in r²SCAN."], "note_on_the_runs": "A run of rough relaxations has up to four, with the time of all and the steps of the longest.", "run_times": ["rough r²SCAN relaxations of a search, in our DFT code, 14 runs (162 to 163 atoms): 66 to 586 s each on 4 vCPUs (AMD EPYC, AMD EPYC 9755).", "relaxations with a learned potential, and not DFT (163 atoms): 6 s on one shared H100.", "r²SCAN relaxation and single point, in our DFT code, 3 runs (162 to 163 atoms): 172 to 495 s each on 8 vCPUs (AMD EPYC, Intel Xeon).", "single points in HSE06, DD-PBE0, HISS, with the search for lower states, in our DFT code, 2 runs (163 atoms): 39 to 40 s each on one H100.", "HSE06 relaxation and single point, in our DFT code, 2 runs (163 atoms): 23 s each on one H100.", "r²SCAN force constants by finite differences, in our DFT code, 3 runs (162 to 163 atoms): 160 to 360 s each on 8 vCPUs (AMD EPYC, AMD EPYC 9755).", "the molecule F₂ in each method, with its modes, in our DFT code (2 atoms): 209 s on 8 vCPUs (AMD EPYC 9755).", "rough r²SCAN relaxations of a search, in our DFT code (162 atoms): 46 s on 8 vCPUs (AMD EPYC).", "r²SCAN relaxation and single point, in our DFT code (162 atoms): 17 s on one H200.", "single points in HSE06, DD-PBE0, HISS, with the search for lower states, in our DFT code (162 atoms): 48 s on one H200.", "HSE06 relaxation and single point, in our DFT code (162 atoms): 26 s on one H200.", "single points in r²SCAN, HSE06, DD-PBE0, HISS, with the search for lower states, in our DFT code (162 atoms): 128 s on one H200.", "single points in HSE06, with the search for lower states, in our DFT code (162 atoms): 34 s on one H200."]}